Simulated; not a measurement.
{"material": "amorphous Cu₆₇Co₂₂P₁₁", "nominal_atomic_percent": {"Co": 22.0, "Cu": 67.0, "P": 11.0}, "how_its_cells_were_made": "The learned potential PET-OMat-S 1.0 cooled 6 melts of about 100 atoms (starting temperature 1600 to 1800 K) at 18 to 56 K/ps, with its pressure corrected to DFT's, to 45% of their starting temperature, and then to 300 K in a few ps. VASP, in r²SCAN at one k-point, with collinear spin from a ferromagnetic start, then relaxed each glass's atoms and volume at 0 K. So fast a quench leaves more disorder than a real glass has, and the composition may really crystallise or unmix.", "caution": "Some of these results are doubtful; see the notes after them.", "cell": "Number 1 of 6. One cell's values scatter about the glass's.", "atoms_in_the_cell": {"Co": 22, "Cu": 67, "P": 11}, "structure": {"method": "A learned potential's quench, relaxed in r²SCAN by VASP.", "cubic_cell_side_angstrom": 10.506, "positions_angstrom": {"Co": [[3.22, 1.91, 1.9], [8.92, 6.37, 7.79], [3.66, 9.85, 9.61], [1.48, 3.83, 1.46], [5.76, 7.26, 2.68], [0.52, 4.88, 5.1], [4.12, 8.58, 1.33], [7.93, 6.46, 1.51], [6.03, 10.14, 10.18], [4.47, 5.41, 3.82], [3.08, 1.57, 9.95], [1.82, 3.07, 3.87], [0.46, 6.78, 6.64], [1.98, 5.53, 3.12], [1.61, 7.6, 1.87], [4.9, 7.86, 9.64], [5.44, 3.56, 2.1], [10.3, 5.71, 1.68], [2.38, 6.9, 5.08], [8.74, 5.21, 3.61], [5.34, 2.02, 0.19], [8.28, 9.09, 0.93]], "Cu": [[9.77, 2.33, 9.45], [3.5, 5.68, 9.31], [0.71, 8.93, 5.75], [6.28, 9.64, 2.22], [0.09, 7.12, 3.97], [7.43, 8.49, 9.07], [5.65, 4.11, 9.07], [1.54, 8.93, 8.13], [7.2, 1.57, 5.07], [3.14, 9.28, 5.91], [7.67, 2.84, 2.92], [3.33, 0.8, 4.11], [8.72, 1.81, 7.22], [1.26, 0.62, 5.2], [8.64, 3.58, 5.62], [3.74, 3.84, 0.26], [0.29, 2.57, 5.98], [7.15, 10.42, 7.35], [5.3, 6.4, 7.87], [6.99, 5.2, 6.8], [8.05, 3.88, 8.43], [6.96, 6.61, 4.76], [4.61, 4.61, 6.38], [10.31, 4.29, 7.63], [2.83, 2.41, 6.09], [3.66, 3.18, 8.25], [5.66, 1.24, 3.08], [7.2, 1.78, 9.14], [3.09, 7.31, 7.5], [5.04, 1.09, 8.33], [7.61, 1.22, 0.96], [8.1, 8.25, 3.32], [4.54, 2.83, 4.49], [5.42, 5.67, 0.6], [2.1, 9.97, 1.14], [1.19, 0.87, 2.86], [2.13, 9.16, 3.68], [6.83, 9.52, 4.98], [8.16, 0.31, 3.12], [2.81, 0.48, 7.56], [9.22, 7.13, 10.07], [9.15, 0.09, 5.45], [1.36, 2.33, 8.05], [9.56, 2.94, 1.35], [8.86, 10.5, 9.41], [9.65, 8.66, 7.98], [2.49, 7.8, 10.11], [8.94, 8.17, 5.61], [10.23, 9.55, 3.45], [9.95, 0.42, 1.16], [4.63, 9.27, 3.95], [4.82, 7.37, 5.59], [7.35, 3.75, 0.43], [0.24, 8.86, 10.38], [1.0, 0.4, 9.52], [6.94, 7.85, 6.88], [0.81, 6.43, 8.96], [0.1, 0.32, 7.35], [6.22, 2.76, 6.94], [9.56, 4.76, 10.06], [1.5, 4.07, 9.55], [4.97, 9.16, 7.54], [2.15, 4.94, 7.28], [5.0, 0.61, 5.87], [9.76, 1.97, 3.89], [6.49, 4.06, 4.73], [7.18, 5.98, 9.48]], "P": [[1.27, 1.81, 0.76], [3.55, 7.32, 3.12], [3.39, 3.93, 2.59], [6.4, 7.9, 0.67], [9.86, 7.84, 1.8], [1.69, 5.81, 0.56], [6.65, 5.21, 2.78], [0.02, 4.06, 3.13], [4.39, 0.25, 1.18], [2.74, 4.61, 5.13], [9.1, 5.85, 5.67]]}}, "density": {"method": "The volume that VASP's r²SCAN gave after the learned potential's quench.", "known_error": "Against 31 measured amorphous metals it was 3% high on average, and its root-mean-square error in a change was 9%.", "g_per_cm3": 8.44}, "notes_on_the_results": {"caution": ["Some or all of this alloy's cells have partly unmixed, into domains about as wide as a cell. So the values can depend on the cell's size, and needn't be a uniform glass's."]}}